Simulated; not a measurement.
{"formula": "LiLa2TaO6", "space_group": "P2_1/c", "property": "Bader charges", "method": {"name": "r²SCAN, with Bader's analysis of the density", "program": "our DFT code", "known_error": "In our tests on over 100 crystals, our DFT code's and VASP's mean charges of an element differed by 0.01 e in the median, and by about 0.3 e at most, in perchlorates, where our DFT code's match a calculation with all the electrons."}, "notes": ["A Bader charge is not an oxidation state: in a salt it's usually smaller, and in an alloy it also counts how the atoms share the space.", "Our own script averages the atoms' charges, and gives any maximum of the density on a bond between two like atoms of a non-metal or metalloid to those atoms.", "The values leave out spin–orbit coupling.", "The remaining notes are on the crystal's structure and ground state.", "In a wide-gap oxide of Ti, V, Nb, Ta, Mo or W, the gap in r²SCAN is typically 0 to 15% below the measured edge of absorption, by our tests."], "structure": {"cell": {"a": 5.625, "b": 5.774, "c": 9.723, "beta": 125.03}, "sites": [["Li", "2a", 0, 0, 0], ["La", "4e", 0.2378, 0.0498, 0.7481], ["Ta", "2d", 0.5, 0, 0.5], ["O", "4e", 0.1684, 0.1905, 0.454], ["O", "4e", 0.26, 0.7163, 0.4478], ["O", "4e", 0.354, 0.0313, 0.2602]], "relaxed_in": "r²SCAN", "starting_structure": "a calculated one from the Open Quantum Materials Database"}, "values": {"mean_charges_e": {"Li": 0.91, "La": 2.16, "Ta": 2.94, "O": -1.36}, "mean_basin_volumes_Å3": {"Li": 3.1, "La": 17.9, "Ta": 8.7, "O": 13.6}}, "ground_state": {"method": "r²SCAN", "program": "our DFT code", "energy_above_hull_meV_per_atom": 3, "magnetic_order": "none"}, "run_times": {"this_property": ["Our DFT code, r²SCAN single point with Bader charges (20 atoms, 150 k-points): 12 s on 16 vCPUs (AMD EPYC)."]}}